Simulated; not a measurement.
{"formula": "Rh3Ir4", "space_group": "I4/mmm", "property": "relaxed structure and formation energy", "method": {"name": "r²SCAN", "program": "dft", "known_error": "On alloys and other crystals with few anions or none in our tests, it missed measured formation enthalpies by 0.05 eV per atom and volumes by 1.5% on average. Its competing phases and elements may have used any of our builds. Put on one zero, their energies agreed within 0.13 meV per atom in nine of ten, but about one magnetic run in fifty ended in another state."}, "notes": ["A learned potential took the relaxation's first steps, and DFT finished it. No distortion of lower symmetry was looked for, except any that an order of spins or orbitals brings, so the crystal may be unstable against one.", "The values with spin–orbit coupling rest on a further run, with no atom moved. All the others leave it out.", "The hull is built from a list of measured and predicted phases of these elements, in the same method. Most of those were relaxed by a learned potential and then loosely by DFT, which in a few left the potential's cell as it was.", "In our tests the cohesive energies of 22 transition metals missed by 0.4 eV per atom on average, and a compound carries its elements' errors in proportion.", "The states at the Fermi level are averaged over about 0.1 eV.", "A label such as Rh1 counts that element's sites, in the structure's order.", "The formation energy is relative to fcc Rh and fcc Ir.", "Our list of phases has no other structure of this formula, so none was compared."], "structure": {"cell": {"a": 2.705, "c": 26.784}, "sites": [["Rh", "2a", 0, 0, 0], ["Rh", "4e", 0, 0, 0.2861], ["Ir", "4e", 0, 0, 0.1428], ["Ir", "4e", 0, 0, 0.4277]], "relaxed_in": "r²SCAN", "before_relaxation": {"source": "a calculated one from the Alexandria database", "space_group": "I4/mmm", "cell": {"a": 2.731, "c": 26.998}, "sites": [["Rh", "2a", 0, 0, 0], ["Rh", "4e", 0, 0, 0.2863], ["Ir", "4e", 0, 0, 0.1425], ["Ir", "4e", 0, 0, 0.4276]]}}, "values": {"formation_energy_eV_per_atom": -0.018, "energy_above_hull_meV_per_atom": 9, "cohesive_energy_eV_per_atom": 6.42, "band_gap_eV": 0.0, "states_at_fermi_level_per_eV_per_atom": 0.93, "unenhanced_sommerfeld_coefficient_mJ_per_K2_per_mol_of_atoms": 2.18, "density_g_per_cm3": 18.26, "volume_Å3_per_atom": 14.0, "magnetic_order": "none", "formation_energy_with_spin_orbit_eV_per_atom": -0.025, "band_gap_with_spin_orbit_eV": 0.0, "states_at_fermi_level_with_spin_orbit_per_eV_per_atom": 0.94, "dimensions_of_bonding": 3, "is_polar": false, "nearest_neighbours_Å": {"Ir–Ir": 2.69, "Rh–Ir": 2.7, "Rh–Rh": 2.71}, "neighbours": {"Rh1": "4 Rh at 2.71 Å and 8 Ir at 2.72 Å [cuboctahedron]", "Rh2": "4 Ir at 2.70 Å and 8 Rh (4 at 2.71 and 4 at 2.72 Å) [cuboctahedron]", "Ir1": "8 Ir (4 at 2.69 and 4 at 2.71 Å) and 4 Rh at 2.70 Å [cuboctahedron]", "Ir2": "8 Ir (4 at 2.69 and 4 at 2.71 Å) and 4 Rh at 2.72 Å [cuboctahedron]"}, "lowest_mixture_of_other_formulas": [{"formula": "Rh4Ir5", "space_group": "I4/mmm", "share_of_atoms": 0.857, "formation_energy_eV_per_atom": -0.028, "structure_is_from": "OQMD"}, {"formula": "RhIr2", "space_group": "Immm", "share_of_atoms": 0.143, "formation_energy_eV_per_atom": -0.027, "structure_is_from": "Alexandria"}], "energy_above_that_mixture_meV_per_atom": 9}, "notes_on_the_results": {"notes": ["The relaxed crystal is itself among the listed phases, one from Alexandria.", "No lower state came from starting with parallel or opposed spins."]}, "run_times": {"relaxation_and_ground_state": ["The learned potential PET-MAD, first guess at the structure, which DFT may not use (7 atoms): 15 s on 4 vCPUs (AMD EPYC).", "r²SCAN single point, 17 runs: from 6 s (7 atoms, 324 k-points, light settings) to 28 s (14 atoms, 162 k-points, spin-polarised, light settings) on 4 vCPUs, summing to 3.9 min.", "r²SCAN single point, 3 runs (14 atoms, spin-polarised, light settings): from 9 s (200 k-points) to 17 s (196 k-points) on 16 vCPUs (AMD EPYC), summing to 37 s.", "r²SCAN relaxation (7 atoms, 400 k-points, 5 steps): 19 s on 4 vCPUs (Intel Xeon).", "r²SCAN relaxation (7 atoms, 900 k-points, 4 steps): 9 s on 16 vCPUs (AMD EPYC).", "r²SCAN single point with band energies (7 atoms, 400 k-points, bands at 229 k-points): 21 s on 4 vCPUs (AMD EPYC).", "r²SCAN single point with density of states (7 atoms, 288 k-points, 2,304-point k-mesh for the density of states): 24 s on 4 vCPUs (Intel Xeon).", "r²SCAN+SOC single point with density of states (7 atoms, 288 k-points, 2,304-point k-mesh for the density of states): 18 s on 16 vCPUs (AMD EPYC).", "Together these used 38 vCPU-minutes."]}}